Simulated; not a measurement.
{"material": "amorphous SiO₂/largely crystalline HfO₂ with an oxide layer of 75% In and 25% Ti", "family": "dipole layers between amorphous silica and largely crystalline hafnia", "design": {"dopant": "In", "codopant": "Ti", "share": 25}, "added_cations_1e14_per_cm2": {"In": 5.44, "Ti": 1.81}, "method": "Learned potentials made this structure. NEP89 quenched the two films, and PET-MAD relaxed them, and then, with every mass set to 25 u, melted the middle of the stack at 5000 K, held it at 3200 K for 4.5 ps, cooled it to 1400 K in 9 ps and then to 100 K, and relaxed it. r²SCAN at 500 eV (PAW, Γ point, dipole correction) then relaxed it for up to 12 steps, towards 0.12 eV/Å. Atoms tagged 0 stayed where the potentials put them, and those tagged 2 moved as one body. The undoped stacks' and crystalline oxides' values were calculated beforehand in the DFT code, with the same PAW files. A threshold shift is the vacuum step of a blank, which is the same stack with a layer of HfO₂, less this stack's.", "check_against_measurements": "This method missed its check: for six elements, differences between mean shifts were 0.32 V off, where 0.25 was allowed and predicting no change gives 0.44. That supports a large change's direction, and not its size. The other quantities are unchecked. No measured shift was compared for In. Measured with Ti alone, in other stacks: about +0.25 V for 1 nm of its oxide (Maeng et al., Applied Physics Letters 96, 082905, 2010).", "limits": "There is no silicon channel, gate metal or fixed charge, and the layer was put at the interface by hand. The potentials have no explicit long-range electrostatics. PET-MAD's energies favour large dipoles more than r²SCAN's do, so it probably exaggerates differences between layers. The slab's free faces can set its gap. The melt's height is fixed by an assumed volume for each oxide, which the added thickness mostly repeats.", "note": "This is one small glass. Its step scatters from glass to glass by 0.6 to 1.2 V, depending on the layer, so only the mean of many is a prediction. A state's shares are as the DFT code divides it among the atoms, and another division would give other shares.", "zero_of_the_shifts": "The blank only adds HfO₂ to HfO₂, which should shift nothing, yet its vacuum step lies 0.26 ± 0.05 V from that of the stack with no layer, for an unknown cause. So the zero of these shifts is unsure by about that much, and those from the blank were mostly more negative than the measured ones. This layer's mean shift is negative from the blank and positive from the stack with no layer, so the calculation doesn't show which way it moves a threshold.", "threshold_shift_of_all_cells_V": {"mean": -0.043, "standard_error": 0.065, "cells": 127, "mean_from_the_stack_with_no_layer": 0.22}, "r2SCAN": {"vacuum_step_hafnia_less_silica_eV": -0.57, "slab_gap_eV": 2.864, "highest_filled_state_shares": {"O": 0.96, "Si": 0.0, "Hf": 0.04, "Ti": 0.0, "In": 0.0}, "lowest_empty_state_shares": {"O": 0.51, "Si": 0.01, "Hf": 0.05, "Ti": 0.08, "In": 0.34}, "threshold_shift_V": -1.038, "largest_force_left_eV_per_angstrom": 1.248, "dopants": {"In": {"effective_coordination_number": 4.82, "oxygen_bond_angstrom": 2.129, "share_of_its_oxygens_on_Si": 0.13, "share_of_its_oxygens_on_Hf": 0.74}, "Ti": {"effective_coordination_number": 4.19, "oxygen_bond_angstrom": 1.849, "share_of_its_oxygens_on_Si": 0.33, "share_of_its_oxygens_on_Hf": 0.33}}, "Si_O_Si_bridges": 44, "oxygens_on_one_Si": 8, "O_O_bonds": 0}, "structure_from_the_learned_potentials": {"cell_angstrom": [10.5, 10.5, 29.0], "elements": "O O O Si O Si O Si O O O Si Si O Si O Si O O Si O O O Si Si O O O Si Si O Si O Si O Si O Si O Si O O Si O Si O O O O Si O O O O O O O O O O Si O Si O Si O O O O O Si O Hf Hf O Hf O O O O O O Hf O Hf Hf O Hf O Hf O O O O O Hf Hf Hf O O Hf O Hf O O O O Hf Hf O O O Hf O O O Hf O O Hf O O O Hf O O O O O O Hf O Hf O O O Hf O O Hf O O Hf O Ti Ti In O In O O O O O In O O O In O In O In O O", "tags": "111010011010001111101001000000111001010101100100101101010011110010001110222112122122121111221112111212121121212122121122212221212111212212121221111111111111111111111", "positions_angstrom": [[2.402, 5.907, 9.954], [3.794, 2.036, 11.941], [4.561, 0.383, 9.921], [3.048, 6.274, 8.516], [5.571, 5.662, 9.605], [3.704, 4.766, 6.051], [3.866, 1.414, 7.561], [4.368, 0.551, 11.556], [9.41, 7.555, 16.436], [5.513, 8.206, 5.436], [8.998, 5.195, 14.395], [8.765, 9.824, 6.369], [5.03, 0.634, 8.378], [2.208, 0.648, 5.612], [2.131, 8.979, 11.563], [5.706, 0.287, 12.388], [5.626, 7.172, 9.056], [8.501, 8.437, 11.669], [8.501, 1.668, 9.93], [8.962, 6.721, 6.56], [3.936, 6.616, 14.846], [8.94, 5.704, 7.84], [10.147, 10.12, 5.524], [2.354, 5.931, 11.577], [7.987, 1.631, 8.355], [7.657, 6.452, 5.589], [0.04, 3.918, 8.997], [5.44, 9.821, 7.486], [5.764, 9.775, 5.88], [8.961, 4.293, 8.636], [3.193, 10.05, 12.121], [7.058, 7.624, 11.65], [1.064, 1.358, 9.213], [3.611, 1.467, 5.961], [2.461, 5.691, 5.448], [2.857, 6.308, 16.07], [8.666, 0.412, 7.558], [9.102, 2.056, 11.391], [1.766, 6.825, 7.695], [0.91, 10.24, 9.16], [6.324, 6.992, 7.633], [7.931, 4.388, 9.886], [3.837, 3.475, 11.212], [6.371, 1.542, 8.428], [6.106, 6.777, 6.028], [9.339, 0.535, 12.144], [8.414, 3.063, 7.706], [5.112, 5.533, 5.625], [1.99, 9.347, 9.989], [1.471, 6.856, 6.086], [6.342, 8.062, 10.222], [9.996, 9.784, 9.878], [4.819, 0.511, 5.284], [3.496, 4.838, 12.044], [8.879, 8.308, 6.965], [5.479, 3.631, 10.93], [3.632, 4.993, 7.671], [3.628, 3.132, 5.638], [0.596, 9.147, 12.201], [0.131, 2.638, 11.256], [9.678, 9.533, 11.448], [9.527, 0.59, 19.957], [1.202, 9.896, 6.031], [1.726, 8.403, 5.551], [6.538, 4.842, 10.592], [1.096, 9.805, 7.635], [4.09, 7.516, 8.714], [7.354, 10.024, 5.552], [7.05, 5.974, 11.686], [2.546, 3.305, 10.145], [0.989, 2.858, 9.873], [10.402, 6.494, 5.818], [4.139, 9.358, 23.282], [9.396, 9.353, 23.294], [5.286, 0.605, 23.716], [3.041, 9.368, 19.575], [1.789, 4.138, 20.048], [0.36, 2.353, 21.897], [1.614, 9.481, 18.035], [5.611, 5.857, 21.897], [5.282, 4.108, 23.711], [9.56, 9.72, 17.85], [4.135, 5.854, 23.281], [8.142, 2.353, 21.711], [5.74, 0.63, 18.206], [1.477, 0.605, 22.179], [7.03, 4.079, 20.061], [0.347, 7.742, 17.927], [6.994, 2.252, 18.102], [8.186, 5.718, 19.587], [0.363, 9.354, 21.899], [8.137, 5.856, 21.71], [1.722, 0.56, 20.045], [1.937, 5.038, 15.61], [6.956, 4.263, 15.746], [1.472, 7.604, 22.175], [6.444, 0.276, 14.267], [3.233, 2.436, 19.432], [6.95, 7.524, 20.046], [2.846, 0.61, 23.654], [0.404, 0.724, 18.479], [0.039, 7.599, 23.709], [2.924, 5.889, 19.482], [5.282, 7.605, 23.712], [9.796, 2.693, 14.594], [6.981, 0.556, 20.005], [8.1, 0.605, 23.672], [5.61, 7.593, 18.299], [4.136, 2.354, 23.284], [4.236, 7.557, 19.717], [2.885, 5.851, 21.692], [8.382, 10.092, 14.51], [1.473, 4.103, 22.177], [2.891, 9.366, 21.694], [3.835, 6.247, 17.418], [5.617, 9.358, 21.902], [8.293, 2.356, 19.622], [1.283, 5.894, 18.201], [2.842, 4.106, 23.65], [9.394, 2.35, 23.294], [0.357, 5.852, 21.894], [9.697, 2.34, 18.073], [8.097, 7.605, 23.667], [6.727, 4.105, 22.193], [0.039, 4.102, 23.711], [4.457, 2.168, 17.713], [2.889, 2.352, 21.693], [9.245, 5.21, 17.848], [2.843, 7.607, 23.644], [1.679, 2.394, 18.162], [8.38, 9.347, 19.658], [9.448, 7.561, 19.401], [9.391, 5.851, 23.293], [6.843, 2.123, 14.364], [8.096, 4.104, 23.667], [8.146, 9.362, 21.711], [0.321, 4.041, 18.525], [0.043, 0.602, 23.714], [1.714, 7.706, 19.971], [6.731, 0.606, 22.196], [6.923, 9.188, 18.223], [5.616, 2.355, 21.903], [6.726, 7.606, 22.194], [4.198, 4.268, 19.209], [8.107, 3.416, 14.241], [5.266, 7.79, 14.559], [2.813, 9.556, 16.127], [1.903, 7.64, 16.206], [0.497, 4.897, 14.166], [2.693, 7.504, 11.931], [6.667, 5.86, 18.056], [6.481, 7.621, 15.951], [6.268, 8.029, 13.018], [6.366, 0.164, 16.262], [10.18, 0.662, 14.378], [0.987, 5.502, 12.299], [9.566, 4.08, 20.046], [4.284, 9.312, 17.751], [8.099, 5.916, 16.209], [4.522, 9.417, 14.771], [8.069, 9.2, 16.39], [1.207, 0.24, 15.597], [5.765, 3.898, 17.635], [8.265, 3.027, 12.351], [4.239, 0.587, 19.678]]}, "structure_after_r2SCAN": {"cell_angstrom": [10.5, 10.5, 29.0], "elements": "O O O Si O Si O Si O O O Si Si O Si O Si O O Si O O O Si Si O O O Si Si O Si O Si O Si O Si O Si O O Si O Si O O O O Si O O O O O O O O O O Si O Si O Si O O O O O Si O Hf Hf O Hf O O O O O O Hf O Hf Hf O Hf O Hf O O O O O Hf Hf Hf O O Hf O Hf O O O O Hf Hf O O O Hf O O O Hf O O Hf O O O Hf O O O O O O Hf O Hf O O O Hf O O Hf O O Hf O Ti Ti In O In O O O O O In O O O In O In O In O O", "tags": "111010011010001111101001000000111001010101100100101101010011110010001110222112122122121111221112111212121121212122121122212221212111212212121221111111111111111111111", "positions_angstrom": [[2.402, 5.871, 9.92], [3.8, 2.0, 11.939], [4.561, 0.383, 9.911], [3.048, 6.274, 8.516], [5.563, 5.619, 9.575], [3.704, 4.766, 6.051], [3.866, 1.414, 7.561], [4.396, 0.532, 11.551], [9.534, 6.709, 16.038], [5.513, 8.206, 5.436], [9.062, 4.666, 14.061], [8.765, 9.824, 6.369], [5.03, 0.634, 8.378], [2.208, 0.648, 5.612], [2.2, 8.943, 11.533], [5.756, 0.283, 12.339], [5.618, 7.133, 9.044], [8.66, 8.168, 11.457], [8.54, 1.58, 9.86], [8.962, 6.721, 6.56], [4.121, 5.914, 14.446], [8.94, 5.704, 7.84], [10.147, 10.12, 5.524], [2.372, 5.884, 11.537], [7.987, 1.631, 8.355], [7.657, 6.452, 5.589], [0.04, 3.918, 8.997], [5.44, 9.821, 7.486], [5.764, 9.775, 5.88], [8.961, 4.293, 8.636], [3.252, 10.007, 12.117], [7.164, 7.524, 11.547], [1.046, 1.332, 9.224], [3.611, 1.467, 5.961], [2.461, 5.691, 5.448], [3.014, 5.543, 15.625], [8.666, 0.412, 7.558], [9.066, 1.851, 11.348], [1.766, 6.825, 7.695], [0.953, 10.213, 9.158], [6.324, 6.992, 7.633], [7.927, 4.37, 9.881], [3.825, 3.423, 11.181], [6.371, 1.542, 8.428], [6.106, 6.777, 6.028], [9.23, 0.324, 12.008], [8.414, 3.063, 7.706], [5.112, 5.533, 5.625], [2.071, 9.355, 9.968], [1.471, 6.856, 6.086], [6.378, 8.004, 10.183], [10.062, 9.669, 9.811], [4.819, 0.511, 5.284], [3.548, 4.814, 11.97], [8.879, 8.308, 6.965], [5.456, 3.549, 10.841], [3.632, 4.993, 7.671], [3.628, 3.132, 5.638], [0.664, 9.09, 12.146], [0.05, 2.562, 11.257], [9.744, 9.376, 11.366], [9.621, -0.223, 19.451], [1.202, 9.896, 6.031], [1.726, 8.403, 5.551], [6.509, 4.768, 10.559], [1.096, 9.805, 7.635], [4.09, 7.516, 8.714], [7.354, 10.024, 5.552], [6.974, 5.895, 11.689], [2.491, 3.26, 10.174], [0.938, 2.826, 9.89], [10.402, 6.494, 5.818], [4.211, 8.504, 22.791], [9.468, 8.499, 22.803], [5.358, -0.249, 23.225], [3.148, 8.523, 19.141], [1.855, 3.293, 19.57], [0.431, 1.499, 21.407], [1.699, 8.561, 17.666], [5.683, 5.003, 21.406], [5.354, 3.253, 23.22], [9.66, 8.866, 17.425], [4.207, 5.0, 22.79], [8.214, 1.499, 21.22], [5.8, -0.22, 17.75], [1.549, -0.249, 21.689], [7.085, 3.222, 19.521], [0.453, 6.841, 17.528], [7.105, 1.368, 17.574], [8.282, 4.889, 19.124], [0.434, 8.5, 21.408], [8.209, 5.002, 21.22], [1.826, -0.255, 19.542], [2.178, 4.244, 15.147], [6.956, 3.518, 15.298], [1.543, 6.749, 21.685], [6.87, -0.392, 13.875], [3.291, 1.585, 18.996], [7.025, 6.701, 19.561], [2.917, -0.245, 23.164], [0.534, -0.107, 17.928], [0.111, 6.745, 23.218], [3.007, 5.047, 19.025], [5.353, 6.751, 23.222], [10.17, 2.392, 14.13], [7.057, -0.288, 19.514], [8.172, -0.249, 23.182], [5.691, 6.807, 17.865], [4.208, 1.5, 22.793], [4.315, 6.72, 19.282], [2.956, 4.997, 21.202], [8.79, 9.308, 14.172], [1.545, 3.249, 21.686], [2.962, 8.512, 21.203], [3.941, 5.463, 16.999], [5.689, 8.504, 21.412], [8.402, 1.487, 19.116], [1.378, 5.018, 17.718], [2.914, 3.252, 23.159], [9.465, 1.496, 22.803], [0.428, 4.998, 21.403], [9.785, 1.499, 17.526], [8.168, 6.751, 23.176], [6.799, 3.251, 21.702], [0.11, 3.248, 23.221], [4.551, 1.352, 17.307], [2.961, 1.498, 21.202], [9.306, 4.371, 17.377], [2.914, 6.753, 23.154], [1.784, 1.59, 17.692], [8.481, 8.537, 19.18], [9.52, 6.701, 18.969], [9.463, 4.997, 22.802], [7.9, 1.166, 14.45], [8.167, 3.25, 23.176], [8.217, 8.508, 21.22], [0.402, 3.188, 18.038], [0.115, -0.252, 23.223], [1.783, 6.828, 19.499], [6.803, -0.248, 21.706], [7.038, 8.393, 17.726], [5.688, 1.501, 21.412], [6.798, 6.752, 21.703], [4.277, 3.437, 18.812], [8.188, 2.956, 14.051], [5.301, 7.23, 14.252], [2.722, 8.798, 15.784], [1.98, 6.82, 15.761], [0.586, 4.383, 13.866], [2.742, 7.455, 11.881], [6.74, 5.054, 17.609], [6.539, 6.886, 15.588], [6.485, 8.1, 12.911], [6.401, -0.691, 15.7], [10.176, 0.377, 14.464], [1.021, 5.392, 12.211], [9.637, 3.212, 19.553], [4.381, 8.502, 17.336], [8.086, 5.219, 15.858], [4.296, 8.625, 14.485], [8.251, 8.362, 15.931], [1.115, -0.337, 15.724], [5.867, 3.075, 17.376], [8.014, 2.707, 12.205], [4.341, -0.253, 19.234]]}, "run_times": ["melt and quench of 2 cells with the learned potential PET-MAD, 64 runs (165 atoms): 2,012 to 5,506 s each on 4 vCPUs (AMD EPYC, Intel Xeon).", "r²SCAN relaxation, 127 runs (165 atoms): 102 to 1,129 s each on 16 vCPUs (AMD EPYC, Intel Xeon).", "HSE06 single point, 4 runs (165 atoms): 474 to 1,427 s each on 16 vCPUs (AMD EPYC, Intel Xeon)."]}